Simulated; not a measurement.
{"material": "amorphous SiO₂/largely crystalline HfO₂ with an oxide layer of 50% In and 50% Mo", "family": "dipole layers between amorphous silica and largely crystalline hafnia", "design": {"dopant": "Mo", "codopant": "In", "share": 50}, "added_cations_1e14_per_cm2": {"In": 3.63, "Mo": 3.63}, "method": "Learned potentials made this structure. NEP89 quenched the two films, and PET-MAD relaxed them, and then, with every mass set to 25 u, melted the middle of the stack at 5000 K, held it at 3200 K for 4.5 ps, cooled it to 1400 K in 9 ps and then to 100 K, and relaxed it. r²SCAN at 500 eV (PAW, Γ point, dipole correction) then relaxed it for up to 12 steps, towards 0.12 eV/Å. Atoms tagged 0 stayed where the potentials put them, and those tagged 2 moved as one body. The undoped stacks' and crystalline oxides' values were calculated beforehand in the DFT code, with the same PAW files. A threshold shift is the vacuum step of a blank, which is the same stack with a layer of HfO₂, less this stack's.", "check_against_measurements": "This method missed its check: for six elements, differences between mean shifts were 0.32 V off, where 0.25 was allowed and predicting no change gives 0.44. That supports a large change's direction, and not its size. The other quantities are unchecked. No measured shift was compared for In. No measured shift was compared for Mo.", "limits": "There is no silicon channel, gate metal or fixed charge, and the layer was put at the interface by hand. The potentials have no explicit long-range electrostatics. PET-MAD's energies favour large dipoles more than r²SCAN's do, so it probably exaggerates differences between layers. The slab's free faces can set its gap. The melt's height is fixed by an assumed volume for each oxide, which the added thickness mostly repeats.", "note": "This is one small glass. Its step scatters from glass to glass by 0.6 to 1.2 V, depending on the layer, so only the mean of many is a prediction. A state's shares are as the DFT code divides it among the atoms, and another division would give other shares.", "zero_of_the_shifts": "The blank only adds HfO₂ to HfO₂, which should shift nothing, yet its vacuum step lies 0.26 ± 0.05 V from that of the stack with no layer, for an unknown cause. So the zero of these shifts is unsure by about that much, and those from the blank were mostly more negative than the measured ones. This layer's mean shift is negative from the blank and positive from the stack with no layer, so the calculation doesn't show which way it moves a threshold.", "threshold_shift_of_all_cells_V": {"mean": -0.236, "standard_error": 0.079, "cells": 126, "mean_from_the_stack_with_no_layer": 0.022}, "r2SCAN": {"vacuum_step_hafnia_less_silica_eV": -0.634, "slab_gap_eV": 2.135, "highest_filled_state_shares": {"O": 0.96, "Si": 0.01, "Hf": 0.02, "In": 0.0, "Mo": 0.01}, "lowest_empty_state_shares": {"O": 0.38, "Si": 0.01, "Hf": 0.01, "In": 0.06, "Mo": 0.54}, "threshold_shift_V": -1.143, "largest_force_left_eV_per_angstrom": 0.336, "dopants": {"In": {"effective_coordination_number": 4.67, "oxygen_bond_angstrom": 2.103, "share_of_its_oxygens_on_Si": 0.38, "share_of_its_oxygens_on_Hf": 0.38}, "Mo": {"effective_coordination_number": 4.2, "oxygen_bond_angstrom": 1.79, "share_of_its_oxygens_on_Si": 0.18, "share_of_its_oxygens_on_Hf": 0.47}}, "Si_O_Si_bridges": 40, "oxygens_on_one_Si": 16, "O_O_bonds": 0}, "structure_from_the_learned_potentials": {"cell_angstrom": [10.5, 10.5, 30.0], "elements": "O O Si O Si Si Si O O O O Si O O O O O O O Si O Si O Si O Si Si O O Si O Si O O O O O Si O O Si O Si Si O O Si O O O O Si Si O O O Si O Si O O O O O O O O Si O Si Si O O O O O Hf O O Hf Hf Hf O O Hf O O O O O Hf O O Hf Hf Hf Hf O O O O O Hf O Hf O O O Hf O O O O O O O Hf Hf Hf Hf Hf O Hf Hf O O O O O O Hf O O Hf O O O Hf O O Hf O O O In In O O O O O Mo O O Mo O O O O O In O In O O Mo O O Mo O", "tags": "10101110010010010110101010010010010000111011101000000100111001110110001011212111111121122221121212111121122121122222111111212111111121111221111111111111111111111111111111", "positions_angstrom": [[3.87, 1.601, 9.951], [4.858, 1.587, 7.525], [4.897, 6.75, 9.43], [4.294, 5.002, 6.603], [3.182, 0.267, 16.463], [4.838, 2.664, 10.751], [6.494, 3.959, 16.134], [9.667, 4.363, 6.007], [8.791, 8.791, 8.151], [2.868, 5.766, 18.579], [9.619, 6.216, 7.671], [8.195, 3.984, 6.628], [3.909, 5.778, 10.245], [8.882, 0.385, 5.056], [7.023, 5.058, 6.272], [5.761, 1.764, 11.757], [2.601, 3.229, 5.791], [7.466, 1.707, 9.814], [8.222, 5.733, 13.177], [2.325, 1.642, 5.892], [5.267, 7.375, 15.452], [7.65, 1.052, 5.902], [2.234, 0.7, 13.292], [9.894, 7.629, 8.407], [7.016, 8.102, 12.963], [5.708, 5.776, 6.86], [1.197, 8.036, 6.131], [0.147, 6.897, 12.482], [0.794, 8.129, 7.729], [0.125, 5.529, 6.577], [5.74, 7.615, 10.5], [8.999, 10.402, 8.156], [2.305, 1.253, 7.495], [4.926, 5.935, 12.674], [0.942, 1.291, 5.15], [7.701, 0.554, 7.454], [5.988, 5.991, 8.447], [3.509, 1.893, 8.402], [4.582, 9.05, 12.47], [0.8, 5.673, 14.709], [3.82, 5.255, 11.775], [0.524, 9.231, 5.279], [5.971, 8.61, 11.774], [7.005, 0.92, 11.171], [1.716, 0.965, 16.4], [8.339, 3.732, 8.225], [1.396, 6.234, 13.352], [3.242, 3.494, 8.412], [4.696, 9.592, 6.968], [5.389, 7.23, 6.198], [7.774, 2.646, 5.849], [4.857, 0.524, 6.267], [4.173, 8.086, 6.876], [5.815, 3.538, 9.738], [3.883, 7.493, 8.369], [3.593, 0.827, 5.283], [7.427, 3.306, 9.529], [2.319, 7.432, 14.004], [0.34, 8.08, 11.391], [1.544, 5.079, 7.237], [6.196, 0.616, 5.368], [0.406, 1.288, 11.572], [3.992, 3.623, 11.703], [10.245, 7.525, 9.991], [0.556, 6.672, 5.51], [9.496, 0.2, 9.675], [10.362, 3.64, 12.699], [10.387, 0.167, 5.636], [2.803, 8.039, 6.015], [2.924, 4.26, 7.006], [9.675, 0.308, 11.262], [10.269, 0.291, 7.246], [4.893, 2.523, 21.392], [8.354, 0.925, 22.109], [5.98, 4.423, 23.12], [7.14, 2.501, 16.065], [1.706, 6.169, 24.097], [4.853, 6.267, 21.763], [2.739, 4.22, 20.482], [1.717, 6.2, 20.248], [6.545, 5.887, 18.814], [2.836, 9.224, 13.317], [5.183, 7.287, 18.22], [8.421, 7.962, 22.125], [9.391, 0.92, 23.875], [5.421, 4.18, 14.913], [9.848, 2.327, 20.137], [5.979, 0.922, 23.128], [8.177, 2.67, 24.222], [3.035, 7.921, 24.058], [6.868, 6.175, 22.502], [9.358, 7.474, 15.505], [8.952, 0.591, 17.702], [1.706, 9.666, 24.101], [3.872, 8.039, 22.158], [6.869, 2.672, 22.502], [1.325, 2.626, 20.444], [8.175, 6.165, 24.217], [8.011, 7.4, 18.373], [0.252, 7.53, 19.965], [9.963, 9.892, 19.868], [1.124, 3.362, 18.421], [9.393, 4.421, 23.862], [2.835, 4.202, 16.303], [5.601, 2.814, 19.323], [3.031, 0.918, 24.048], [10.454, 2.663, 23.159], [3.429, 9.644, 15.268], [6.869, 9.672, 22.505], [8.337, 4.359, 22.17], [2.425, 6.189, 22.182], [8.174, 9.666, 24.228], [10.453, 6.168, 23.161], [10.453, 9.666, 23.17], [5.978, 7.922, 23.129], [0.666, 4.416, 24.935], [3.991, 4.486, 22.1], [3.945, 0.834, 22.304], [10.421, 0.022, 16.224], [8.94, 4.175, 20.241], [7.16, 0.615, 16.676], [7.378, 2.68, 20.495], [9.391, 7.921, 23.871], [8.818, 8.123, 20.075], [3.033, 4.422, 24.047], [2.758, 8.044, 20.281], [0.666, 9.104, 17.452], [2.548, 9.748, 22.299], [1.886, 0.798, 19.963], [5.814, 9.621, 16.771], [0.983, 7.402, 15.897], [4.944, 9.703, 21.604], [0.666, 0.921, 24.944], [8.449, 0.807, 19.79], [6.62, 9.887, 10.973], [0.502, 6.184, 17.393], [7.381, 5.318, 15.875], [1.705, 2.668, 24.095], [0.664, 7.915, 24.942], [7.43, 9.64, 20.45], [1.478, 9.418, 19.312], [8.256, 4.692, 18.46], [0.266, 4.75, 20.604], [2.42, 2.452, 22.217], [8.871, 8.733, 13.972], [9.031, 6.081, 16.982], [5.811, 4.166, 17.626], [9.749, 9.274, 11.907], [2.903, 7.523, 16.714], [4.334, 1.406, 16.14], [2.188, 3.221, 13.776], [4.549, 8.232, 16.815], [3.733, 2.713, 18.561], [8.193, 4.12, 10.72], [1.0, 1.999, 13.26], [8.378, 0.906, 12.043], [2.296, 5.445, 12.282], [10.432, 1.587, 14.542], [1.767, 8.762, 11.579], [6.653, 1.233, 18.614], [6.328, 6.203, 14.092], [7.633, 6.206, 20.565], [3.821, 2.939, 14.943], [5.589, 4.663, 20.067], [8.435, 10.302, 15.298], [8.657, 4.162, 12.518], [3.338, 9.866, 17.833], [0.477, 9.27, 14.722], [2.674, 4.089, 18.026], [7.669, 3.116, 13.373]]}, "structure_after_r2SCAN": {"cell_angstrom": [10.5, 10.5, 30.0], "elements": "O O Si O Si Si Si O O O O Si O O O O O O O Si O Si O Si O Si Si O O Si O Si O O O O O Si O O Si O Si Si O O Si O O O O Si Si O O O Si O Si O O O O O O O O Si O Si Si O O O O O Hf O O Hf Hf Hf O O Hf O O O O O Hf O O Hf Hf Hf Hf O O O O O Hf O Hf O O O Hf O O O O O O O Hf Hf Hf Hf Hf O Hf Hf O O O O O O Hf O O Hf O O O Hf O O Hf O O O In In O O O O O Mo O O Mo O O O O O In O In O O Mo O O Mo O", "tags": "10101110010010010110101010010010010000111011101000000100111001110110001011212111111121122221121212111121122121122222111111212111111121111221111111111111111111111111111111", "positions_angstrom": [[3.844, 1.641, 9.964], [4.858, 1.587, 7.525], [4.894, 6.742, 9.421], [4.294, 5.002, 6.603], [3.32, 0.359, 16.164], [4.844, 2.688, 10.752], [6.471, 3.935, 15.911], [9.667, 4.363, 6.007], [8.791, 8.791, 8.151], [2.811, 5.549, 18.188], [9.619, 6.216, 7.671], [8.195, 3.984, 6.628], [3.882, 5.778, 10.216], [8.882, 0.385, 5.056], [7.023, 5.058, 6.272], [5.733, 1.737, 11.735], [2.601, 3.229, 5.791], [7.542, 1.783, 9.873], [8.156, 5.769, 13.235], [2.325, 1.642, 5.892], [5.093, 7.28, 15.453], [7.65, 1.052, 5.902], [2.022, 0.552, 13.18], [9.894, 7.629, 8.407], [7.025, 8.162, 12.888], [5.708, 5.776, 6.86], [1.197, 8.036, 6.131], [0.112, 6.892, 12.504], [0.794, 8.129, 7.729], [0.125, 5.529, 6.577], [5.782, 7.59, 10.454], [8.999, 10.402, 8.156], [2.305, 1.253, 7.495], [4.816, 6.109, 12.641], [0.942, 1.291, 5.15], [7.701, 0.554, 7.454], [5.988, 5.991, 8.447], [3.509, 1.893, 8.402], [4.618, 9.12, 12.317], [0.803, 5.716, 14.782], [3.782, 5.313, 11.763], [0.524, 9.231, 5.279], [6.01, 8.644, 11.673], [6.994, 0.919, 11.148], [1.809, 0.931, 16.268], [8.339, 3.732, 8.225], [1.368, 6.236, 13.385], [3.242, 3.494, 8.412], [4.696, 9.592, 6.968], [5.389, 7.23, 6.198], [7.774, 2.646, 5.849], [4.857, 0.524, 6.267], [4.173, 8.086, 6.876], [5.818, 3.539, 9.727], [3.883, 7.493, 8.369], [3.593, 0.827, 5.283], [7.441, 3.367, 9.546], [2.273, 7.465, 13.977], [0.334, 8.044, 11.374], [1.544, 5.079, 7.237], [6.196, 0.616, 5.368], [0.268, 1.369, 11.509], [4.087, 3.69, 11.746], [10.204, 7.495, 9.991], [0.556, 6.672, 5.51], [9.461, 0.166, 9.679], [10.307, 3.698, 12.713], [10.387, 0.167, 5.636], [2.803, 8.039, 6.015], [2.924, 4.26, 7.006], [9.618, 0.279, 11.265], [10.269, 0.291, 7.246], [4.305, 2.39, 21.033], [7.712, 0.766, 21.813], [5.3, 4.272, 22.805], [7.25, 2.557, 15.82], [1.026, 6.019, 23.782], [4.24, 6.078, 21.399], [2.275, 4.147, 20.063], [1.218, 6.068, 19.666], [6.244, 5.783, 18.444], [2.885, 9.182, 13.179], [5.063, 7.429, 18.22], [7.686, 7.842, 21.873], [8.711, 0.77, 23.56], [5.514, 4.202, 14.6], [9.411, 2.207, 19.88], [5.299, 0.772, 22.812], [7.497, 2.52, 23.907], [2.355, 7.77, 23.744], [6.188, 6.024, 22.187], [9.359, 7.441, 15.541], [8.81, 0.557, 17.568], [1.026, 9.516, 23.786], [3.25, 7.802, 21.883], [6.189, 2.521, 22.188], [0.872, 2.612, 20.057], [7.495, 6.014, 23.902], [7.769, 7.288, 18.134], [-0.254, 7.462, 20.036], [9.436, 9.81, 19.883], [0.781, 3.288, 18.036], [8.712, 4.27, 23.547], [2.688, 4.035, 15.928], [5.236, 2.707, 18.982], [2.351, 0.768, 23.733], [9.774, 2.512, 22.844], [3.508, 9.704, 15.007], [6.189, 9.522, 22.19], [7.654, 4.249, 21.876], [1.8, 6.009, 21.868], [7.494, 9.516, 23.913], [9.773, 6.018, 22.846], [9.773, 9.516, 22.855], [5.298, 7.772, 22.814], [-0.014, 4.265, 24.62], [3.298, 4.336, 21.865], [3.191, 0.697, 21.865], [10.443, 0.082, 16.251], [8.464, 4.03, 20.042], [7.148, 0.632, 16.385], [6.898, 2.495, 20.245], [8.711, 7.77, 23.556], [8.282, 8.003, 19.914], [2.353, 4.272, 23.732], [2.283, 7.805, 19.951], [0.592, 9.22, 17.62], [1.76, 9.523, 21.893], [1.674, 0.742, 19.96], [6.027, 9.49, 16.395], [0.993, 7.477, 15.94], [4.232, 9.543, 21.324], [-0.015, 0.77, 24.629], [7.953, 0.702, 19.595], [6.614, 9.904, 10.808], [0.424, 6.263, 17.619], [7.24, 5.389, 15.862], [1.025, 2.517, 23.78], [-0.016, 7.764, 24.627], [6.85, 9.522, 20.14], [0.876, 9.318, 19.639], [8.026, 4.587, 18.226], [-0.197, 4.609, 20.304], [1.821, 2.494, 21.927], [8.88, 8.668, 13.979], [8.964, 6.026, 16.947], [5.568, 4.015, 17.285], [9.81, 9.271, 11.925], [2.827, 7.747, 16.69], [4.45, 1.478, 15.728], [2.202, 3.135, 13.466], [4.551, 8.366, 16.78], [3.397, 2.522, 18.207], [8.183, 4.281, 10.674], [0.929, 1.957, 13.199], [8.311, 0.79, 12.083], [2.254, 5.447, 12.289], [10.436, 1.654, 14.574], [1.792, 8.662, 11.466], [6.389, 1.194, 18.234], [6.239, 6.31, 14.061], [7.166, 6.129, 20.274], [3.897, 3.024, 14.563], [5.354, 4.528, 19.702], [8.552, 10.336, 15.13], [8.63, 4.245, 12.482], [3.79, 10.024, 17.482], [0.492, 9.224, 14.868], [2.414, 3.928, 17.644], [7.639, 3.099, 13.182]]}, "run_times": ["melt and quench of 2 cells with the learned potential PET-MAD, 64 runs (170 atoms): 1,964 to 9,350 s each on 4 vCPUs (AMD EPYC, Intel Xeon).", "r²SCAN relaxation, 128 runs (170 atoms): 116 to 1,309 s each on 16 vCPUs (AMD EPYC, Intel Xeon).", "HSE06 single point, 4 runs (170 atoms): 805 to 995 s each on 16 vCPUs (Intel Xeon)."]}